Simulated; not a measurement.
{"formula": "Co2Ni4Ga2C", "space_group": "P4/mmm", "property": "relaxed structure and formation energy", "method": {"name": "r²SCAN", "program": "dft", "known_error": "On magnetic metals in our tests, it missed measured formation enthalpies by 0.08 eV per atom and volumes by 2% on average. Its competing phases and elements may have used any of our builds. Put on one zero, their energies agreed within 0.13 meV per atom in nine of ten, but about one magnetic run in fifty ended in another state."}, "notes": ["A learned potential took the relaxation's first steps, and DFT finished it. No distortion of lower symmetry was looked for, except any that an order of spins or orbitals brings, so the crystal may be unstable against one.", "The hull is built from a list of measured and predicted phases of these elements, in the same method. Most of those were relaxed by a learned potential and then loosely by DFT, which in a few left the potential's cell as it was.", "In our tests the cohesive energies of 22 transition metals missed by 0.4 eV per atom on average, and a compound carries its elements' errors in proportion.", "The states at the Fermi level are averaged over about 0.1 eV.", "A label such as Ni1 counts that element's sites, in the structure's order.", "Our list of phases has no other structure of this formula, so none was compared.", "r²SCAN puts the magnetic metals Cr, Fe and Co too low in energy beside many of their compounds, so one that has been made can seem unstable, most of all where that element is among its competing phases. In our tests, the formation energies of CoSb, Co₂P, Zr₂Co, HfCo₂, FeGe, FeSi and Cr₃Si lay about 0.1 to 0.2 eV per atom above measured ones, but those of Pt's alloys with Cr or Fe (CrPt₃, FePt, FePt₃ and Fe₃Pt) lay about as far below.", "r²SCAN can give a metal moments that are too large, or that the real one lacks, and can choose the wrong order."], "values": {"formation_energy_eV_per_atom": -0.146, "energy_above_hull_meV_per_atom": 76, "cohesive_energy_eV_per_atom": 4.74, "band_gap_eV": 0.0, "states_at_fermi_level_per_eV_per_atom": 0.23, "unenhanced_sommerfeld_coefficient_mJ_per_K2_per_mol_of_atoms": 0.54, "density_g_per_cm3": 8.77, "volume_Å3_per_atom": 10.61, "magnetic_order": "antiferromagnetic", "kind_of_order_is_decided_in_this_method": true, "net_moment_μB_per_formula_unit": 0.0, "dimensions_of_bonding": 3, "is_polar": false, "nearest_neighbours_Å": {"Co–C": 1.84, "Ni–C": 1.86, "Ni–Ga": 2.49, "Ni–Ni": 2.49}, "neighbours": {"Co": "2 C at 1.84 Å (180° apart), 4 Co at 2.60 Å, 4 Ga at 2.61 Å and 4 Ni at 2.61 Å", "Ni1": "8 Ni (4 at 2.49 and 4 at 2.60 Å) and 4 Ga at 2.49 Å [cuboctahedron]", "Ni2": "1 C at 1.86 Å, 4 Ni at 2.49 Å, 4 Ga at 2.60 Å and 4 Co at 2.61 Å", "Ga": "8 Ni (4 at 2.49 and 4 at 2.60 Å) and 4 Co at 2.61 Å [cuboctahedron]", "C": "4 Co at 1.84 Å and 2 Ni at 1.86 Å [CCo₄Ni₂ octahedron]"}, "shortest_distances_of_other_pairs_Å": {"Ga–Ga": 3.37}, "lowest_mixture_of_other_formulas": [{"formula": "Ni2Ga", "space_group": "Pmma", "share_of_atoms": 0.667, "formation_energy_eV_per_atom": -0.333, "structure_is_by_analogy": true}, {"formula": "Co", "share_of_atoms": 0.222}, {"formula": "C", "share_of_atoms": 0.111}], "energy_above_that_mixture_meV_per_atom": 76}, "structure": {"cell": {"a": 3.674, "c": 7.075}, "sites": [["Co", "2e", 0, 0.5, 0.5], ["Ni", "2f", 0, 0.5, 0], ["Ni", "2g", 0, 0, 0.237], ["Ga", "2h", 0.5, 0.5, 0.2382], ["C", "1b", 0, 0, 0.5]], "relaxed_in": "r²SCAN", "before_relaxation": {"source": "a calculated one, made by putting other elements into a structure from the Materials Project or the Crystallography Open Database and relaxing it with the learned potential PET-OMat", "space_group": "P4/mmm", "cell": {"a": 3.714, "c": 7.102}, "sites": [["Co", "2e", 0, 0.5, 0.5], ["Ni", "2f", 0, 0.5, 0], ["Ni", "2g", 0, 0, 0.2361], ["Ga", "2h", 0.5, 0.5, 0.239], ["C", "1b", 0, 0, 0.5]]}}, "notes_on_the_results": {"notes": ["The formation energy is relative to ferromagnetic fcc Co (lower in r²SCAN than its usual form), ferromagnetic fcc Ni, α-Ga and graphite.", "It has no gap, as the valence and conduction bands overlap, by at least 0.36 eV."]}, "run_times": {"relaxation_and_ground_state": ["The learned potential PET-OMat, first guess at the structure, which DFT may not use (9 atoms): 6 s on 4 vCPUs (AMD EPYC).", "r²SCAN single point, 11 runs (9 atoms): from 8 s (486 k-points, light settings) to 57 s (486 k-points, spin-polarised, light settings) on 4 vCPUs (AMD EPYC), summing to 5.2 min.", "r²SCAN single point, 7 runs (18 atoms, spin-polarised): from 13 s (256 k-points, light settings) to 35 s (490 k-points) on 16 vCPUs (AMD EPYC), summing to 2.7 min.", "r²SCAN relaxation, 2 runs (spin-polarised): 16 s (9 atoms, 384 k-points, 6 steps) and 71 s (18 atoms, 490 k-points, 5 steps) on 16 vCPUs (AMD EPYC).", "r²SCAN single point with band energies, 4 runs (18 atoms, 490 k-points, spin-polarised): from 34 s (bands at 21 k-points) to 75 s (bands at 316 k-points) on 16 vCPUs (AMD EPYC), summing to 4.0 min.", "Together these used 2.5 vCPU-hours."]}}